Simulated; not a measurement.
{"formula": "RaSrCaSeO6", "space_group": "F-43m", "property": "refractive index and optical absorption", "method": {"name": "r²SCAN by independent particles, moved to HSE06's gap, without excitons, local fields, phonons or spin–orbit coupling", "program": "dft", "known_error": "In our tests on 54 crystals with direct gaps over 1.2 eV, it missed the refractive index measured below the gap by 3% on average, while Abbe numbers were about a quarter too high, and absorption near the edge was often only half the measured."}, "notes": ["The remaining notes are on the crystal's structure and ground state.", "Nearly all the compounds of Ra from which the hull is built are copies of like elements' compounds, so a missing competing phase is likelier than usual.", "The gap in r²SCAN is typically 20 to 30% too narrow, by our tests."], "values": {"refractive_index_at_long_wavelengths": 1.9, "electronic_permittivity": 3.61, "refractive_index_at_589_nm": 1.93, "abbe_number": 48, "onset_of_direct_absorption_at_1_per_μm_eV": 4.86, "onset_above_band_gap_eV": 0.62, "onset_of_direct_absorption_at_10_per_μm_eV": 5.76, "direct_absorption_at_589_nm_per_μm": 0, "efficiency_of_an_ideal_solar_cell_0.5_μm_thick_by_direct_absorption_percent": 0.0}, "structure": {"cell": {"a": 8.181}, "sites": [["Ra", "4a", 0, 0, 0], ["Sr", "4b", 0.5, 0.5, 0.5], ["Ca", "4c", 0.25, 0.25, 0.25], ["Se", "4d", 0.75, 0.75, 0.75], ["O", "24g", 0.5282, 0.25, 0.25]], "relaxed_in": "r²SCAN", "starting_structure": "a guess, made by putting other elements into another crystal's structure, with its cell estimated from like compounds, by learned potentials and a fit to DFT's volumes"}, "ground_state": {"method": "r²SCAN", "program": "dft", "energy_above_hull_meV_per_atom": 35, "magnetic_order": "none"}, "notes_on_the_results": {"notes": ["Every transition is moved up by 1.18 eV, which makes the least direct gap 4.25 eV, as in HSE06. That is also its band gap.", "The transition across r²SCAN's least direct gap, at Γ, is forbidden or nearly so: its Kane energy 2|p|²/m is under 0.01 eV. The first transition at that point whose mean Kane energy is 1 eV or more lies 0.62 eV higher.", "Direct absorption that is under 1 per μm, but can still matter in a thick piece, begins at the least direct gap of 4.25 eV.", "Up to 11 eV, the mean ε₂, smoothed by 0.1 eV, has peaks of 1.4 at 6.2 eV, 5.0 at 9.3 eV and 7.1 at 10.7 eV.", "The onsets share the error of HSE06's gap. In our tests on crystals other than halides to which it gave 4 to 6 eV, HSE06 missed 14 measured band gaps by 0.4 eV on average, nearly always too narrow, and 28 edges of absorption by as much, either way."]}, "run_times": {"this_property": ["HSE06 single point with band energies (10 atoms, 4×4×4 k-mesh, bands at 1 k-point): 12 s on 16 vCPUs (AMD EPYC).", "r²SCAN single point with independent-particle optics, 2 runs (10 atoms, 5×5×5 k-mesh): 18 s (1 k-point for the optics, 32 empty bands) and 67 s (46 empty bands, k·p interpolation between the k-points) on 4 vCPUs (Intel Xeon).", "Together these used 8.9 vCPU-minutes."]}}